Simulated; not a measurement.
{"formula": "Ba2Pt3Sn5", "space_group": "Ibam", "property": "electric field gradients and quadrupole couplings", "method": {"name": "r²SCAN", "program": "dft", "known_error": "These runs use's own PAW data, which differ from the ground state's."}, "notes": ["The gradients are for atoms at rest. Vzz is the tensor's principal value of largest size. A coupling is the size of eQVzz/h, for the isotope's tabulated quadrupole moment Q (Stone, IAEA, INDC(NDS)-0833, 2021). A site's number counts its element's sites in the structure's order.", "Spin–orbit coupling is left out, which can move the gradients at and beside Pt and Sn. In our tests it moved some heavy elements' by next to nothing, and Bi's in Bi₂Se₃ by over half."], "caution": "Some of these results are doubtful; see the notes after them.", "values": {"sites": {"Ba": {"Vzz_1e21_V_per_m2": 3.06, "asymmetry": 0.33, "isotope": "137Ba", "quadrupole_coupling_size_MHz": 17.5, "highest_NQR_line_MHz": 8.9}, "Pt1": {"Vzz_1e21_V_per_m2": -8.61, "asymmetry": 0.64, "Vzz_axis": "along a"}, "Pt2": {"Vzz_1e21_V_per_m2": -5.19, "asymmetry": 0.37, "Vzz_axis": "at 22° to its shortest bond (to Sn)"}, "Sn1": {"Vzz_1e21_V_per_m2": -5.72, "asymmetry": 0.62}, "Sn2": {"Vzz_1e21_V_per_m2": -18.7, "asymmetry": 0.02}, "Sn3": {"Vzz_1e21_V_per_m2": -11.0, "asymmetry": 0.37}}}, "structure": {"cell": {"a": 11.123, "b": 13.453, "c": 6.803}, "sites": [["Ba", "8j", 0.2443, 0.367, 0], ["Pt", "4a", 0, 0, 0.25], ["Pt", "8j", 0.1149, 0.6268, 0], ["Sn", "4b", 0.5, 0, 0.25], ["Sn", "8g", 0, 0.2489, 0.25], ["Sn", "8j", 0.1441, 0.1025, 0]], "relaxed_in": "r²SCAN", "starting_structure": "a guess, made by putting other elements into a known structure and scaling its cell"}, "ground_state": {"method": "r²SCAN", "program": "dft", "energy_above_hull_meV_per_atom": 9, "magnetic_order": "none"}, "notes_on_the_results": {"notes": ["By Löwdin's projections in the DFT code, Pt1's d orbitals hold 9.12 electrons, and dxy + dx²−y² − (dxz + dyz)/2 − dz² is +0.07, with z along the axis of Vzz; Pt2's d orbitals hold 9.07 electrons, and dxy + dx²−y² − (dxz + dyz)/2 − dz² is −0.02, with z along the axis of Vzz. These counts move charge from anions to cations, so they compare only between sites with like neighbours, and to about 0.03 electron. A positive imbalance makes Vzz more positive, but uneven p orbitals, which aren't counted, often outweigh it.", "The gradient at Pt1 and Pt2 is what is left of large parts that cancel.", "At Ba, Sn1, Sn2 and Sn3, a coarser mesh of k-points may change the gradient by up to a quarter, or by 0.04 × 10²¹ V/m² where it is small.", "We haven't compared a gradient at Pt1 and Pt2 with measurement, so the known error doesn't cover it."]}, "run_times": {"this_property": ["r²SCAN single point with electric field gradients (20 atoms, 360 k-points): 3.2 min on 4 vCPUs (Intel Xeon).", "r²SCAN single point with electric field gradients on a coarser k-mesh as a check (20 atoms, 192 k-points): 2.6 min on 4 vCPUs (Intel Xeon).", "r²SCAN single point (20 atoms, 192 k-points): 45 s on 16 vCPUs (Intel Xeon).", "Together these used 35 vCPU-minutes."]}}